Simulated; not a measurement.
{"formula": "BiMn2O5", "space_group": "Pbam", "property": "the elastic constants, and the bulk, shear and Young's moduli", "method": {"name": "small strains, starting from the crystal as relaxed in BLYP", "program": "our DFT code", "run_in": "BLYP", "as_run": ["Our DFT code strained the relaxed crystal, in BLYP."], "by_quantity": ["bulk modulus: BLYP, Hill's mean"], "in_general": "The cell is strained slightly along each independent direction, its atoms are relaxed, and the elastic constants are read from the stresses, in the ground state's own method and magnetic order. The moduli are Hill's means for a dense polycrystal at 0 K. They say how a perfect crystal gives at first, and nothing of when it yields or breaks. Our DFT code, VASP or ABINIT gives the forces and stresses, and our own scripts fit the constants to them. Outside our DFT code they also relax the atoms, and they correct VASP's stress for its cutoff."}, "notes": ["Our DFT code strained the relaxed crystal, in BLYP."], "structure": {"cell": {"a": 7.735, "b": 8.675, "c": 5.834}, "sites": [["Bi", "4g", 0.1614, 0.3335, 0], ["Mn", "4e", 0, 0, 0.262], ["Mn", "4h", 0.0994, 0.6463, 0.5], ["O", "4f", 0, 0.5, 0.2877], ["O", "4g", 0.1515, 0.0545, 0], ["O", "4h", 0.1459, 0.0716, 0.5], ["O", "8i", 0.1098, 0.7981, 0.2563]], "relaxed_in": "BLYP", "starting_structure": "a measured one from the Crystallography Open Database"}, "values": {"bulk_modulus_in_GPa": 119, "shear_modulus_in_GPa": 65, "Young's_modulus_in_GPa": 164}, "notes_on_the_results": {"notes": ["Elastic constants in GPa (atoms relaxed under strains of about 1%, x along a and y in the plane of a and b): C₁₁ = 139, C₁₂ = 90.4, C₁₃ = 61.6, C₂₂ = 262, C₂₃ = 95.1, C₃₃ = 239, C₄₄ = 68.0, C₅₅ = 69.6, C₆₆ = 62.6.", "A polycrystal, by Hill's mean: bulk modulus 119 GPa, shear modulus 64.7 GPa, Young's modulus 164 GPa, Poisson's ratio 0.27."]}, "run_times": {"this_calculation": ["Our DFT code, BLYP relaxation in a fixed cell for the elastic constants, 7 runs (64 atoms, 72 k-points, spin-polarised): from 3.1 min (2 steps) to 14 min (5 steps) on 16 vCPUs, summing to 61 min."]}}